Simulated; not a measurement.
{"formula": "ScIr2Ga", "space_group": "P4/mmm", "property": "plasma frequency and Fermi velocity", "method": {"name": "r²SCAN", "program": "The DFT code and BoltzTraP2 26.3.1", "known_error": "In our tests on 28 metals, its plasma frequencies missed the measured ones by 13% in the median and were mostly too high, most of all in the magnets Fe and FeSn, at 1.7 and 2.6 times the measured."}, "notes": ["The sums over the Fermi surface are at 300 K, without spin–orbit coupling. The plasma frequency is Drude's, unscreened. All electrons are taken to have one mean free path λ, which isn't calculated. Correlations that make electrons heavier are left out."], "caution": "Some of these results are doubtful; see the notes after them.", "structure": {"cell": {"a": 3.149, "c": 6.106}, "sites": [["Sc", "1a", 0, 0, 0], ["Ir", "2h", 0.5, 0.5, 0.2646], ["Ga", "1b", 0, 0, 0.5]], "relaxed_in": "r²SCAN", "starting_structure": "a calculated one from the Open Quantum Materials Database"}, "values": {"plasma_frequency_eV": 3.59, "rms_fermi_velocity_1e5_m_per_s": 4.41, "resistivity_times_mean_free_path_1e-16_ohm_m2": 22.4, "lowest_plasma_frequency_eV": 1.03, "highest_plasma_frequency_eV": 4.34, "resistivity_times_mean_free_path_along_best_axis_1e-16_ohm_m2": 15.5, "resistivity_times_mean_free_path_along_worst_axis_1e-16_ohm_m2": 207}, "ground_state": {"method": "r²SCAN", "program": "dft", "energy_above_hull_meV_per_atom": 53, "magnetic_order": "none"}, "notes_on_the_results": {"notes": ["The plasma frequency is 4.34 eV in the ab plane and 1.03 along c, with a root mean square of 3.59. On their own k-mesh, these sums have 0.38 states per eV and atom at the Fermi level.", "The resistivity times λ is 15.5 × 10⁻¹⁶ Ω m² in the ab plane and 207 along c, with a harmonic mean of 22.4.", "These figures aren't quite converged: between the two densest k-meshes that were used, the lowest, the middle and the highest plasma frequency differ by 0.01, 0.17 and 0.17 eV, and their root mean square by 4%.", "A check of the slopes at some points suggests that the interpolation makes the plasma frequency about 5% too low.", "The remaining notes are on the crystal's structure and ground state.", "The crystal lies 53 meV per atom above another structure of this formula, one from the Materials Project in space group Fm-3m."]}, "run_times": {"this_property": ["r²SCAN single point with band energies, 8 runs (4 atoms, 810 k-points): from 7 s to 17 s (both of those: bands at 320 k-points) on 4 vCPUs (Intel Xeon), summing to 1.7 min.", "r²SCAN single point with band energies, 9 runs (4 atoms, 810 k-points): from 6 s (bands at 2,446 k-points) to 23 s (bands at 2,445 k-points) on 16 vCPUs, summing to 2.0 min.", "BoltzTraP2, band interpolation and Boltzmann transport, 4 runs (4 atoms): from 10 s (4 bands, 126 irreducible k-points) to 38 s (5 bands, 1,920 irreducible k-points) on 4 vCPUs (Intel Xeon), summing to 77 s.", "BoltzTraP2, band interpolation and Boltzmann transport, 2 runs (4 atoms, 5 bands): 1.9 min (5,324 irreducible k-points) and 19 min (14,674 irreducible k-points) on 32 vCPUs (Intel Xeon).", "Together these used 12 vCPU-hours."]}}